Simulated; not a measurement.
{"formula": "Y3Ni4Zn4", "space_group": "Immm", "property": "optical response and colour of a metal", "method": {"name": "r²SCAN", "program": "dft", "known_error": "In our tests on 21 metals, its reflectance near 633 nm missed the measured one by 4 percentage points in the median, but by 19 to 28 in copper, TiN and AuAl₂, and in an earlier test by 38 in VN."}, "notes": ["The spectrum is that of independent particles, without local fields or spin–orbit coupling. The free electrons' damping isn't calculated, but taken as 0.1 eV. The transitions between bands are smeared by 0.1 eV, and their lifetimes, which would smooth peaks and dips, are left out.", "A reflectance is a flat surface's at normal incidence, and the colour is that of its mirror reflection in daylight. They and ε are means over polarisations. The film is free-standing and has that mean ε, and the sunlight is AM1.5G. The sphere is far smaller than the wavelength, and a value for a range is a mean over photon energy.", "The lowest plasmon is taken as the first energy at which ε₁ rises through zero with an ε₂ under 2, or under 5 if that zero is sharp. The strongest peak of energy loss can lie far higher. Over 8 eV ε₁ often grazes zero, so the plasmon can be many eV wide, and another zero could have counted. Its energy hasn't been tested against measurement."], "values": {"unscreened_plasma_energy_of_free_electrons_eV": 3.55, "least_unscreened_plasma_energy_over_polarisations_eV": 2.78, "polarisation_of_plasmon_and_onset": "along a", "lowest_plasmon_eV": 13.63, "interband_onset_eV": null, "reflectance_percent": {"450 nm": 61, "550 nm": 64, "633 nm": 63, "650 nm": 64}, "permittivity_at_633_nm": {"ε1": -8.7, "ε2": 21}, "interband_ε2": {"0.5 eV": 104, "0.75 eV": 70, "1 eV": 46, "1.25 eV": 35, "1.5 eV": 29, "2 eV": 21, "3 eV": 9.9, "5 eV": 4.3}, "plasmonic_quality_−ε1/ε2_at_633_nm": 0.41, "colour_CIELAB": {"L*": 84, "a*": -1, "b*": 2, "C*": 3}, "sunlight_absorbed_by_an_opaque_piece_percent": 33, "daylight_through_a_10_nm_film_percent": 22, "width_of_hyperbolic_range_eV": 0.0, "absorption_of_a_small_sphere_in_water_um2_per_um3": {"400 to 700 nm": 17, "700 to 1350 nm": 4.2}, "mean_interband_ε2_from_800_to_2500_nm": 52}, "structure": {"cell": {"a": 3.988, "b": 6.933, "c": 13.357}, "sites": [["Y", "2a", 0, 0, 0], ["Y", "4j", 0.5, 0, 0.3713], ["Ni", "4h", 0, 0.1717, 0.5], ["Ni", "4i", 0, 0, 0.2186], ["Zn", "8l", 0, 0.3108, 0.3302]], "relaxed_in": "r²SCAN", "starting_structure": "a calculated one from the Alexandria database"}, "ground_state": {"method": "r²SCAN", "program": "dft", "energy_above_hull_meV_per_atom": 46, "magnetic_order": "none"}, "notes_on_the_results": {"notes": ["The free electrons' plasma energy is 3.55 eV (4.6 along a, 3.0 along b and 2.8 along c). The plasmon is given for light polarised along a, where the crystal conducts best. That polarisation's ε₁ first rises through zero at 6.72 eV, but with an ε₂ of 3.6 that is too damped to count as a plasmon. With such a loss a zero counts only if its width is under a fifth of its energy, and this one's width is 3.71 eV. The lowest zero that is sharp, or has little loss, is the plasmon at 13.63 eV.", "For light polarised along a, the ε₂ of the transitions between bands is already over 1 at 0.3 eV, the lowest energy that is looked at, so no onset is given. A clear window, in which it stays under 1 just above the plasmon, is looked for only where the plasmon lies under 5 eV.", "At 633 nm, depending on the polarisation, it reflects 65% along a, 61% along b and 65% along c, a contrast of 4 points.", "The absorption of a small sphere of it in water has no strong, clear peak between 0.5 and 5 eV, but rises to 109 μm² per μm³ by 5 eV. The sphere's plasmon needs ε₁ near −3.5 and a small ε₂.", "From 6.73 eV to 7.06 eV, ε₁ is negative for one polarisation and positive for another, and that is the widest of several such stretches. But to count as hyperbolic it has to be larger in size than ε₂ in both, and no such range is 0.05 eV wide. Within that stretch it comes nearest at 6.88 eV, where ε is 0.14 + 3.9i along a, −0.89 + 3.7i along b and −0.36 + 3.1i along c."]}, "run_times": {"this_property": ["r²SCAN single point with independent-particle optics (11 atoms, 432 k-points, 170 bands, k·p interpolation between the k-points): 3.8 min on 4 vCPUs (AMD EPYC)."]}}